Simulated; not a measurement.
{"formula": "Mg2PdGa", "space_group": "P2_1/m", "property": "orbital make-up of the electronic states", "method": {"name": "r²SCAN, with Löwdin's projections of the states", "program": "our DFT code", "known_error": "In our tests on 61 crystals, our DFT code and VASP agreed within 0.05 eV on a centre and 1 point on a share nine times in ten, but another choice of orbitals often changes a share by 10 to 60% of itself, and typically moves a centre by 0.1 eV, or by 0.3 for an early metal's d and 0.7 for a metal's p."}, "notes": ["Our DFT code projects the states on free atoms' orbitals, made orthogonal by Löwdin's method, and our own script averages over energy, so counts and shares are approximate.", "A shell's centre is the mean energy of the middle 80% of its filled states, over all its element's atoms, and its marks are the means around their 10% and 90% points. Its count includes its share of the bonds, so a formally empty shell has one too.", "Energies are from the Fermi level, and states are counted down to −12 eV, or −17 for Ga 4s and Ga 4p. A shell may have gaps between its marks, so its centre is a mean and needn't be a level. Weight in a distant band can pull a mark far out, and the centre too.", "Densities of states are of both spins, and are converged to about 5%, except beside narrow peaks and in dips. Those at the Fermi level are averaged over about 0.1 eV, so beside a steep edge they take in its tail.", "The rest of the states lies in shells that aren't named, such as most elements' outer s, or in no orbital, as between the atoms. Most metals' empty p shells aren't projected on, so their neighbours' counts and shares take in part of that weight."], "caution": "The crystal's structure or ground state is in some doubt; see the notes after the results.", "values": {"filled_shells": {"Pd 4d": {"electrons_per_atom": 9.5, "centre_eV": -3.51, "lower_mark_eV": -4.6, "upper_mark_eV": -2.2}, "Ga 4s": {"electrons_per_atom": 1.5, "centre_eV": -6.46, "lower_mark_eV": -8.6, "upper_mark_eV": -1.5}, "Ga 4p": {"electrons_per_atom": 3.1, "centre_eV": -2.86, "lower_mark_eV": -5.5, "upper_mark_eV": -0.5}}, "states_at_the_fermi_level_per_eV_per_atom": 0.3, "mean_states_per_eV_per_atom_in_ranges_from_the_fermi_level": {"−1.5 to 0 eV": 0.36, "−0.3 to 0 eV": 0.3, "0 to 0.3 eV": 0.32, "0 to 1.5 eV": 0.3}, "shares_at_the_fermi_level_percent": {"Ga 4p": 49, "Pd 4d": 12, "Ga 4s": 5, "the rest": 33}, "states_at_the_fermi_level_per_eV_per_atom_of_its_element": {"Pd 4d": 0.15, "Ga 4s": 0.066, "Ga 4p": 0.59}}, "structure": {"cell": {"a": 5.451, "b": 4.378, "c": 6.22, "beta": 107.67}, "sites": [["Mg", "2e", 0.1395, 0.25, 0.4117], ["Mg", "2e", 0.2174, 0.25, 0.9208], ["Pd", "2e", 0.6158, 0.25, 0.3149], ["Ga", "2e", 0.6479, 0.25, 0.7527]], "relaxed_in": "r²SCAN", "starting_structure": "a calculated one from the Alexandria database"}, "ground_state": {"method": "r²SCAN", "program": "our DFT code", "energy_above_hull_meV_per_atom": 35, "magnetic_order": "none"}, "notes_on_the_results": {"notes": ["Within 1.5 eV of the Fermi level the density of states, per eV and atom and averaged over about 0.1 eV, is highest (0.43) at −1.45 eV. Within 1.5 eV of the Fermi level it is lowest (0.24) at the upper end of that range.", "The remaining notes are on the crystal's structure and ground state.", "The crystal lies 35 meV per atom above another structure of this formula, one from OQMD in space group P6_3/mmc."]}, "run_times": {"this_property": ["Our DFT code, r²SCAN single point with density of states (8 atoms, 336 k-points, 2,145-point k-mesh for the density of states): 29 s on 16 vCPUs (AMD EPYC)."]}}